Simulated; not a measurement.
{"formula": "Pb", "space_group": "P6_3/mmc", "property": "Bader charges", "method": {"name": "r²SCAN, with Bader's analysis of the density", "program": "our DFT code", "known_error": "In our tests on over 100 crystals, our DFT code's and VASP's mean charges of an element differed by 0.01 e in the median, and by about 0.3 e at most, in perchlorates, where our DFT code's match a calculation with all the electrons."}, "notes": ["A Bader charge is not an oxidation state: in a salt it's usually smaller, and in an alloy it also counts how the atoms share the space.", "Our own script averages the atoms' charges, and gives any maximum of the density on a bond between two like atoms of a non-metal or metalloid to those atoms.", "Electrons between the atoms, as in an electride, count as an atom's unless the density has a maximum there.", "The values leave out spin–orbit coupling."], "values": {"mean_charges_e": {"Pb": 0.0}, "mean_basin_volumes_Å3": {"Pb": 30.9}}, "structure": {"cell": {"a": 3.514, "c": 5.785}, "sites": [["Pb", "2c", "1/3", "2/3", 0.25]], "relaxed_in": "r²SCAN", "starting_structure": "a calculated one from the Materials Project"}, "ground_state": {"method": "r²SCAN", "program": "our DFT code", "energy_above_hull_meV_per_atom": 16, "magnetic_order": "none"}, "notes_on_the_results": {"notes": ["The remaining notes are on the crystal's structure and ground state.", "The crystal lies 16 meV per atom above another structure of this formula, a measured one (COD 1531228) in space group Fm-3m.", "Spin–orbit coupling takes the ground state's density of states at the Fermi level from 0.52 to 0.64 per eV per atom."]}, "run_times": {"this_property": ["Our DFT code, r²SCAN single point with Bader charges (2 atoms, 3,971 k-points): 8 s on 4 vCPUs (AMD EPYC)."]}}